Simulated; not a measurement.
{"formula": "Sr4RuO6", "space_group": "R-3c", "property": "surface energy and band edges", "of": {"face": "(1 1 -2 0)", "termination": "2 Sr, with 2 O at 0.11 Å beneath it as cut"}, "method": {"name": "r²SCAN on a slab", "program": "dft", "known_error": "Magnets with a gap are untested, and on ten faces of other crystals ionisation energies were on average 0.8 eV too low in r²SCAN and 0.4 eV off in HSE06, and up to 1.7 and 1.1 too low."}, "notes": ["Those differ slightly, which adds to the error of any difference between the runs, and can by itself fail a check.", "The slab was started in the crystal's magnetic order, and no other was tried at the face.", "The moments are sizes, for each element's outermost atoms, however deep those lie. Each is within a sphere whose radius is about 0.4 of its atom's shortest bond, so a change in that bond at the face changes the value by that alone.", "The cut breaks 24.1 Sr–O (2.58 to 2.81 Å) bonds per nm², for the two new faces together.", "The slab's atoms weren't shaken in DFT, so any distortion that orders the orbitals at the face may have been missed. In our tests with a U on six faces whose ions have a choice of orbitals, shaking lowered two surface energies, by 12 and 23%.", "The slab is bare and stoichiometric. A learned potential (PET-OMat) chose its cut and starting positions, from which r²SCAN relaxed it, with its middle held. A reconstruction may have been missed.", "The remaining notes are on the crystal's structure and ground state.", "r²SCAN can choose the wrong magnetic order, or give one to a crystal that really has none."], "caution": "The crystal's structure or ground state is in some doubt; see the notes after the results.", "values": {"surface_energy_J_per_m2": 0.89, "ionisation_energy_eV": 2.08, "electron_affinity_eV": 1.55, "gap_at_face_eV": 0.53, "tensile_surface_stress_averaged_over_directions_N_per_m": -0.2, "outer_atoms_move_out_from_slab_middle_A": {"Sr": -0.24}, "moment_within_spheres_of_topmost_atoms_μB": {"Ru": 1.06}, "their_moment_within_spheres_in_the_crystal_μB": {"Ru": 1.17}}, "structure": {"cell": {"a": 9.791, "c": 11.758}, "sites": [["Sr", "6a", 0, 0, 0.25], ["Sr", "18e", 0.3639, 0, 0.25], ["Ru", "6b", 0, 0, 0], ["O", "36f", 0.0275, 0.1842, 0.4018]], "relaxed_in": "r²SCAN", "starting_structure": "a calculated one from the Alexandria database", "slab": {"atoms": 110, "thickness_A": 24.5, "surface_cell": {"a": 6.88, "b": 9.66, "gamma": 91.1}}}, "ground_state": {"method": "r²SCAN", "program": "dft", "energy_above_hull_meV_per_atom": 0, "magnetic_order": "antiferromagnetic"}, "notes_on_the_results": {"notes": ["A calculation of the band edges in HSE06 failed.", "The remaining notes are on the crystal's structure and ground state.", "Without a U, the gap in r²SCAN of a compound with moments on an open d shell can be several times too narrow.", "The ground state leaves out spin–orbit coupling, which is strong on Ru, and can change or remove the moments, and with them the order and any gap."]}, "run_times": {"this_property": ["The learned potential PET-OMat, first guess at the structure, which DFT may not use (22 atoms): 10 s on 4 vCPUs (AMD EPYC).", "The learned potential PET-OMat, screening and relaxations of candidate slabs, 4 runs: from 61 s (at most 96 atoms, 1 face) to 3.4 min (at most 96 atoms, 10 faces) on 16 vCPUs, summing to 8.1 min.", "r²SCAN relaxation in a fixed cell, 9 runs (spin-polarised, cell with vacuum): from 1.7 min (66 atoms, 12 k-points, 5 steps) to 9.6 min (110 atoms, 12 k-points, 7 steps) on 16 vCPUs (AMD EPYC), summing to 41 min.", "r²SCAN single point, 15 runs (spin-polarised): from 13 s (22 atoms, 5×5×5 k-mesh) to 8.3 min (110 atoms, 15 k-points, cell with vacuum) on 16 vCPUs (AMD EPYC), summing to 39 min.", "r²SCAN single point with band energies, 4 runs (spin-polarised): from 9 s (22 atoms, 54 k-points, bands at 1 k-point) to 11 min (110 atoms, 15 k-points, bands at 17 k-points, cell with vacuum) on 16 vCPUs (AMD EPYC), summing to 21 min.", "r²SCAN single point with band energies (22 atoms, 3×3×3 k-mesh, bands at 1 k-point, spin-polarised): 13 s on 4 vCPUs (AMD EPYC).", "HSE06 single point (22 atoms, 3×3×3 k-mesh, spin-polarised): 35 s on 16 vCPUs (AMD EPYC).", "HSE06 single point, unfinished (66 atoms, 6 k-points, spin-polarised, cell with vacuum): 5.2 h on 16 vCPUs (AMD EPYC).", "HSE06 single point (44 atoms, 9 k-points, spin-polarised, cell with vacuum): 44 min on 16 vCPUs (AMD EPYC).", "HSE06 single point, 2 runs (66 atoms, spin-polarised, cell with vacuum): 69 min (6 k-points) and 3.1 h (9 k-points) on 32 vCPUs (AMD EPYC).", "r²SCAN single point, 2 runs (spin-polarised, cell with vacuum): 7.3 min (66 atoms, 9 k-points) and 45 min (110 atoms, 15 k-points) on 16 vCPUs (AMD EPYC).", "r²SCAN single point, 2 runs (48 k-points, spin-polarised, cell with vacuum): 75 min (110 atoms) and 80 min (66 atoms) on 32 vCPUs.", "r²SCAN single point, with its SCF unconverged (110 atoms, 48 k-points, spin-polarised, cell with vacuum): 4.1 h on 32 vCPUs (AMD EPYC).", "r²SCAN single point, with its SCF unconverged (66 atoms, 48 k-points, spin-polarised, cell with vacuum): 86 min on 16 vCPUs (AMD EPYC).", "r²SCAN single point, out of memory (110 atoms, 48 k-points, spin-polarised, cell with vacuum): 2 s on 32 vCPUs (AMD EPYC).", "r²SCAN single point, unfinished (110 atoms, 48 k-points, spin-polarised, cell with vacuum): 5.0 h on 32 vCPUs (AMD EPYC).", "r²SCAN single point with band energies (110 atoms, 48 k-points, bands at 17 k-points, spin-polarised, cell with vacuum): 88 min on 32 vCPUs (AMD EPYC).", "Together these used 721 vCPU-hours.", "These runs were for 5 cuts of its faces together."]}}